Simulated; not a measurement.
{"formula": "TlInS2", "space_group": "R-3m", "property": "spin–orbit splittings at the band edges", "method": {"name": "r²SCAN with spin–orbit coupling", "program": "dft", "known_error": "In our tests on 11 semiconductors with no atom heavier than tellurium, r²SCAN's split-off energies were typically 5% under the measured ones (in Carrier and Wei, arXiv:cond-mat/0403409), while its gaps are usually too narrow, and its spin splittings have had only one test against measurement (Sakano et al., arXiv:1205.3005)."}, "notes": ["The bands, and so the gap, were made self-consistent with spin–orbit coupling, with no atom moved.", "The crystal has an inversion, which with time reversal keeps every level twofold, so no band's spins are split.", "Coordinates of k are in the reciprocal axes of the conventional cell.", "The remaining notes are on the crystal's structure and ground state.", "The measured crystal that matches it was made under high pressure, and may be only metastable at normal pressure."], "caution": "The crystal's structure or ground state is in some doubt; see the notes after the results.", "structure": {"cell": {"a": 3.871, "c": 22.428}, "sites": [["Tl", "3a", 0, 0, 0], ["In", "3b", 0, 0, 0.5], ["S", "6c", 0, 0, 0.2307]], "relaxed_in": "r²SCAN", "starting_structure": "a measured one from the Crystallography Open Database"}, "values": {"r²SCAN_gap_without_the_coupling_eV": 0.97, "r²SCAN_gap_with_the_coupling_eV": 0.9, "valence_top_at": "zone-boundary point k = (0, 0, 1.5)", "conduction_bottom_at": "zone-boundary point k = (0.5, 0, 0.5)", "valence_spin_splitting_meV": 0, "valence_spin_splitting_coefficient_α_eV_Å": 0, "conduction_spin_splitting_meV": 0, "conduction_spin_splitting_coefficient_α_eV_Å": 0}, "measured": ["Measured on TlInS2 (C2/c): band gap 2.2 eV (indirect)."], "ground_state": {"method": "r²SCAN", "program": "dft", "energy_above_hull_meV_per_atom": 0, "magnetic_order": "none"}, "notes_on_the_results": {"notes": ["Without the coupling, neither edge is a threefold level that lies clear of the other bands, so no split-off energy is given.", "The remaining notes are on the crystal's structure and ground state.", "Without spin–orbit coupling, a narrow gap in r²SCAN of a compound of Sb, Te, Hg or Tl can be too wide as well as too narrow."]}, "run_times": {"this_property": ["r²SCAN+SOC single point with band energies (4 atoms, 196 k-points, with a search for the band edges over many further k-points): 4 s on 16 vCPUs (AMD EPYC)."]}}